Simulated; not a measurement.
{"formula": "PaAs", "space_group": "Fm-3m", "property": "orbital make-up of the electronic states", "method": {"name": "r²SCAN, with Löwdin's projections of the states", "program": "our DFT code", "known_error": "In our tests on 61 crystals, our DFT code and VASP agreed within 0.05 eV on a centre and 1 point on a share nine times in ten, but another choice of orbitals often changes a share by 10 to 60% of itself, and typically moves a centre by 0.1 eV, or by 0.3 for an early metal's d and 0.7 for a metal's p."}, "notes": ["Our DFT code projects the states on free atoms' orbitals, made orthogonal by Löwdin's method, and our own script averages over energy, so counts and shares are approximate.", "A shell's centre is the mean energy of the middle 80% of its filled states, over all its element's atoms, and its marks are the means around their 10% and 90% points. Its count includes its share of the bonds, so a formally empty shell has one too.", "Energies are from the Fermi level, and states are counted down to −12 eV, or −17 for Pa 6d, As 4s and As 4p. A shell may have gaps between its marks, so its centre is a mean and needn't be a level. Weight in a distant band can pull a mark far out, and the centre too.", "In reality the 5f states of Pa are much changed by spin–orbit coupling and by correlation, which are left out, so their figures are only a rough guide.", "Densities of states are of both spins, and are converged to about 5%, except beside narrow peaks and in dips. Those at the Fermi level are averaged over about 0.1 eV, so beside a steep edge they take in its tail.", "The rest of the states lies in shells that aren't named, such as most elements' outer s, or in no orbital, as between the atoms. Most metals' empty p shells aren't projected on, so their neighbours' counts and shares take in part of that weight.", "The d shell of Pa is wide enough to take in part of the neighbours' states, so its weight in the filled states and at the Fermi level can be too high.", "The remaining notes are on the crystal's structure and ground state.", "Few compounds of Pa have been made, so a missing competing phase is likelier than usual.", "DFT can miss strong correlation in the 5f bands of protactinium, so the real states at the Fermi level may be quite different."], "structure": {"cell": {"a": 5.782}, "sites": [["Pa", "4a", 0, 0, 0], ["As", "4b", 0.5, 0.5, 0.5]], "relaxed_in": "r²SCAN", "starting_structure": "a calculated one from the Materials Project"}, "values": {"filled_shells": {"Pa 6d": {"electrons_per_atom": 2.9, "centre_eV": null, "lower_mark_eV": null, "upper_mark_eV": -0.6}, "Pa 5f": {"electrons_per_atom": 1.7, "centre_eV": -1.11, "lower_mark_eV": -3.6, "upper_mark_eV": -0.1}, "As 4s": {"electrons_per_atom": 1.3, "centre_eV": -11.1, "lower_mark_eV": -11.7, "upper_mark_eV": -9.9}, "As 4p": {"electrons_per_atom": 3.3, "centre_eV": -3.33, "lower_mark_eV": -4.7, "upper_mark_eV": -2.4}}, "states_at_the_fermi_level_per_eV_per_atom": 0.82, "mean_states_per_eV_per_atom_in_ranges_from_the_fermi_level": {"−1.5 to 0 eV": 0.64, "−0.3 to 0 eV": 1.05, "0 to 0.3 eV": 1.12, "0 to 1.5 eV": 3.94}, "shares_at_the_fermi_level_percent": {"Pa 5f": 81, "Pa 6d": 15, "As 4p": 1, "the rest": 2}, "states_at_the_fermi_level_per_eV_per_atom_of_its_element": {"Pa 6d": 0.25, "Pa 5f": 1.33, "As 4s": 0.004, "As 4p": 0.022}}, "ground_state": {"method": "r²SCAN", "program": "our DFT code", "energy_above_hull_meV_per_atom": 0, "magnetic_order": "none"}, "notes_on_the_results": {"notes": ["Part of Pa 6d lies far down, among the s bands, which pull its lower mark down to −9.6 eV, and can pull its centre too, which comes out at −3.36 eV, so neither is given as a value.", "Within 1.5 eV of the Fermi level the density of states, per eV and atom and averaged over about 0.1 eV, is highest (9.27) at +0.80 eV. It stays above half of that from +0.38 to +0.97 eV. Within 1.5 eV of the Fermi level it is lowest (0.17) at the lower end of that range."]}, "run_times": {"this_property": ["Our DFT code, r²SCAN single point with density of states (2 atoms, 11×11×11 k-mesh, 20×20×20 k-mesh for the density of states): 5 s on 4 vCPUs (AMD EPYC)."]}}